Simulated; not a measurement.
{"formula": "C9H12CuN4O6", "space_group": "P-1", "property": "refractive index and optical absorption", "method": {"name": "r²SCAN+rVV10 by independent particles, moved to HSE06's gap, without excitons, local fields, phonons or spin–orbit coupling", "program": "dft", "known_error": "We have no test on magnets, and in our tests on 54 other crystals with direct gaps over 1.2 eV, it missed the refractive index measured below the gap by 3% on average."}, "notes": ["In a magnet one shift for all transitions is crude, and those within an ion's own shell, which colour many such crystals, are missing. Local fields, which are strong in a molecule or a molecular ion, would lower the index most along its bonds, and can halve the birefringence, though they hardly changed a carbonate's.", "The onsets share the error of HSE06's gap. In our tests on nine magnetic oxides of copper, HSE06's gap was always wider than the measured one, by 1.4 eV on average.", "Coordinates of k are in the reciprocal axes of the conventional cell.", "The remaining notes are on the crystal's structure and ground state.", "r²SCAN binds monovalent Cu in oxides too weakly against divalent Cu and the metal, by about 0.1 eV for each Cu atom in our test against measurement. So it makes Cu₂O unstable against CuO and Cu, though the real one is stable.", "Without a U, the gap in r²SCAN+rVV10 of a compound with moments on an open d shell can be several times too narrow.", "r²SCAN+rVV10 can choose the wrong magnetic order, or give one to a crystal that really has none."], "caution": "Some of these results are doubtful; see the notes after them.", "values": {"refractive_index_at_long_wavelengths": 1.64, "electronic_permittivity": 2.69, "refractive_index_at_589_nm": 1.66, "refractive_index_at_589_nm_by_polarisation": {"at 24° from b": 1.54, "at 47° from a": 1.68, "at 46° from a": 1.76}, "birefringence_at_long_wavelengths": 0.206, "birefringence_at_589_nm": 0.223, "abbe_number": 42, "onset_of_direct_absorption_at_1_per_μm_eV": 4.69, "onset_above_band_gap_eV": 0.67, "onset_of_direct_absorption_at_10_per_μm_eV": 5.3, "direct_absorption_at_589_nm_per_μm": 0, "efficiency_of_an_ideal_solar_cell_0.5_μm_thick_by_direct_absorption_percent": 0.0}, "structure": {"cell": {"a": 7.769, "b": 9.419, "c": 9.493, "alpha": 116, "beta": 100.87, "gamma": 96.16}, "sites": [["Cu", "2i", 0.1269, 0.2797, 0.0461], ["C", "2i", -0.0168, 0.5143, 0.3079], ["C", "2i", 0.0418, 0.6637, 0.439], ["C", "2i", 0.0708, 0.9389, 0.2626], ["C", "2i", 0.194, 0.8248, 0.1864], ["C", "2i", 0.2737, 0.5707, 0.3579], ["C", "2i", 0.3438, 0.8488, 0.5944], ["C", "2i", 0.3733, 0.8207, 0.8495], ["C", "2i", 0.3947, 0.2042, 0.2556], ["C", "2i", 0.5038, 0.7838, 0.9377], ["O", "2i", 0.0821, 0.0867, 0.8327], ["O", "2i", 0.1216, 0.7133, 0.0405], ["O", "2i", 0.1266, 0.0461, 0.4049], ["O", "2i", 0.2768, 0.4449, 0.9813], ["O", "2i", 0.3488, 0.8469, 0.265], ["O", "2i", 0.3632, 0.2898, 0.6902], ["N", "2i", 0.1289, 0.4573, 0.2584], ["N", "2i", 0.2255, 0.6979, 0.4687], ["N", "2i", 0.3522, 0.2306, 0.1289], ["N", "2i", 0.44, 0.8284, 0.7281], ["H", "2i", 0.026, 0.2488, 0.4886], ["H", "2i", 0.1519, 0.5549, 0.7535], ["H", "2i", 0.2237, 0.5367, 0.9908], ["H", "2i", 0.2438, 0.8463, 0.8632], ["H", "2i", 0.2616, 0.9374, 0.6384], ["H", "2i", 0.3005, 0.3955, 0.8739], ["H", "2i", 0.2818, 0.1934, 0.6003], ["H", "2i", 0.313, 0.2071, 0.3366], ["H", "2i", 0.4098, 0.5685, 0.3484], ["H", "2i", 0.4408, 0.8909, 0.5446], ["H", "2i", 0.4698, 0.2532, 0.7218], ["H", "2i", 0.5044, 0.7682, 0.0435]], "relaxed_in": "r²SCAN+rVV10", "starting_structure": "a measured one from the Crystallography Open Database"}, "ground_state": {"method": "r²SCAN+rVV10", "program": "dft", "energy_above_hull_meV_per_atom": 192, "magnetic_order": "ferromagnetic", "kind_of_order_is_decided_in_this_method": false}, "notes_on_the_results": {"notes": ["Every transition is moved up by 2.02 eV, which makes the least direct gap 4.04 eV, as in HSE06. That is also its band gap, to within 0.02 eV.", "The transition across r²SCAN+rVV10's least direct gap, at the zone-boundary point k = (0.5, 0, −0.5), is forbidden or nearly so: its Kane energy 2|p|²/m is under 0.01 eV. The first transition at that point whose mean Kane energy is 1 eV or more lies 1.26 eV higher.", "Direct absorption that is under 1 per μm, but can still matter in a thick piece, begins at the least direct gap of 4.04 eV.", "Some polarisation reaches 1 per μm at 4.14 eV, but from 4.19 to 4.65 eV none does, and only at 5.83 eV do they all. The first polarisation lies at 42° from b and the last at 63° from a, 76° apart. In between, the strongest absorption falls back to 0.00 per μm, at 4.30 eV.", "Up to 11 eV, the mean ε₂, smoothed by 0.1 eV, has peaks of 1.3 at 5.4 eV, 2.9 at 8.3 eV and 1.9 at 10.1 eV.", "A weaker band lies below the main absorption, and the onset at 1 per μm may be either's.", "The remaining notes are on the crystal's structure and ground state.", "Its volume ends 8% smaller than in the measured structure from which it began. The calculation leaves out thermal and zero-point expansion.", "The magnetic order is undecided, since the lowest states are too close to rank with confidence."]}, "run_times": {"this_property": ["HSE06 single point with band energies (64 atoms, 12 k-points, bands at 6 k-points, spin-polarised): 2.2 min on 32 vCPUs (Intel Xeon).", "r²SCAN+rVV10 single point with independent-particle optics (64 atoms, 80 k-points, 273 bands, k·p interpolation between the k-points, spin-polarised): 5.8 min on 16 vCPUs (Intel Xeon).", "r²SCAN+rVV10 single point with independent-particle optics (64 atoms, 80 k-points, 1 k-point for the optics, 82 empty bands, spin-polarised): 1.9 min on 16 vCPUs (AMD EPYC).", "Together these used 3.2 vCPU-hours."]}}